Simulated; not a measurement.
{"formula": "Sr2In2O5", "space_group": "Ima2", "property": "phonon spectrum", "method": {"name": "harmonic phonons by finite displacements in r²SCAN", "program": "The DFT code for the forces and phonopy 4.13 for the interpolation, with our own scripts for the force constants and sums", "known_error": "In our tests of r²SCAN on insulators without moments, the highest optical frequency at Γ, without any longitudinal shift, was typically 1.3% from the measured one (91 crystals) and the entropy at 298 K 1.2% (62), with nine in ten within about 6 and 4%, but one soft polar mode was 30% too low."}, "notes": ["The force constants are from frozen waves at 5 distinct wavevectors, on a superlattice that is at least 11 Å across.", "The LO–TO splitting is from Born charges and ε∞ found by perturbation theory with r²SCAN.", "The sums over the modes are given whether or not the crystal survives to each temperature, and leave out anharmonicity and thermal expansion.", "An instability between the calculated wavevectors could be missed, as could a weak one to a uniform strain.", "The Debye temperature is that of a Debye spectrum with the same mean frequency, and can lie far from the usual one, which rests on the sound waves.", "The dispersion's lines are in the reciprocal axes of the conventional cell, and run from Γ up to the wave that doubles the primitive cell. A point with * is interpolated, which is least sure for the lowest branches, and can make a real mode imaginary. At ζ = 0 the longitudinal modes have their shift for that direction.", "Wavevectors q are in the reciprocal axes of the conventional cell. After ≡ comes the shortest equivalent one.", "The remaining notes are on the crystal's structure and ground state.", "The gap of an oxide of Zn, Cd, In or tetravalent Sn in r²SCAN is often half the real one."], "values": {"has_imaginary_modes": false, "highest_frequency_cm-1": 688, "optical_frequencies_at_gamma_cm-1": [76, 90, 100, 104, 104, 111, 115, 123, 124, 130, 138, 138, 143, 145, 151, 152, 163, 171, 174, 184, 189, 201, 202, 205, 235, 237, 244, 246, 264, 269, 272, 282, 292, 307, 312, 321, 326, 358, 385, 386, 399, 438, 508, 530, 560, 582, 594, 602, 623, 634, 688], "frequencies_at_zone_boundary_cm-1": {"q = (0, 0, 1) ≡ (1, 0, 0)": [49, 53, 63, 66, 86, 96, 98, 99, 107, 107, 109, 128, 128, 137, 138, 140, 145, 148, 152, 161, 172, 176, 179, 193, 197, 206, 207, 236, 242, 251, 252, 261, 275, 287, 294, 304, 316, 325, 327, 356, 367, 389, 397, 408, 438, 508, 520, 579, 583, 609, 610, 635, 656, 686], "q = (1/2, 1/2, 0)": [59, 59, 69, 70, 80, 95, 100, 100, 102, 105, 122, 123, 126, 130, 145, 148, 156, 158, 161, 166, 169, 177, 196, 201, 202, 203, 204, 205, 235, 240, 247, 251, 267, 273, 289, 303, 320, 320, 340, 349, 357, 395, 399, 422, 508, 523, 526, 543, 574, 586, 624, 625, 679, 680], "q = (1/2, 0, 1/2)": [59, 59, 72, 72, 86, 86, 92, 92, 109, 109, 118, 118, 128, 128, 143, 143, 159, 159, 176, 176, 186, 186, 194, 194, 208, 208, 231, 231, 236, 236, 246, 246, 292, 292, 304, 304, 314, 314, 336, 336, 372, 372, 401, 401, 523, 523, 542, 542, 577, 577, 622, 622, 675, 675], "q = (0, 1/2, 1/2)": [62, 64, 84, 88, 88, 92, 94, 95, 98, 101, 105, 106, 116, 128, 142, 148, 148, 155, 162, 168, 180, 188, 200, 203, 210, 224, 230, 235, 243, 252, 253, 261, 272, 272, 292, 299, 308, 310, 344, 354, 365, 394, 396, 410, 514, 526, 550, 585, 591, 601, 610, 628, 652, 655]}, "dispersion_cm-1": {"(ζ, 0, 0)": {"ζ = 0": [0, 0, 0, 76, 90, 100, 103, 104, 111, 115, 123, 125, 130, 138, 139, 143, 145, 151, 152, 163, 171, 174, 184, 189, 201, 205, 205, 235, 237, 244, 252, 264, 269, 282, 292, 307, 312, 321, 326, 358, 384, 386, 399, 400, 438, 508, 530, 560, 582, 602, 623, 635, 656, 688], "ζ = 1/2*": [29, 30, 55, 74, 85, 89, 99, 102, 106, 116, 126, 126, 133, 133, 137, 142, 142, 153, 153, 161, 173, 174, 182, 188, 199, 204, 207, 236, 240, 248, 252, 263, 273, 286, 289, 306, 314, 324, 326, 357, 376, 387, 399, 405, 438, 508, 524, 570, 583, 604, 619, 635, 656, 687], "ζ = 1": [49, 53, 63, 66, 86, 96, 98, 99, 107, 107, 109, 128, 128, 137, 138, 140, 145, 148, 152, 161, 172, 176, 179, 193, 197, 206, 207, 236, 242, 251, 252, 261, 275, 287, 294, 304, 316, 325, 327, 356, 367, 389, 397, 408, 438, 508, 520, 579, 583, 609, 610, 635, 656, 686]}, "(0, ζ, 0)": {"ζ = 0": [0, 0, 0, 76, 90, 101, 103, 104, 111, 115, 123, 124, 130, 138, 139, 143, 145, 151, 152, 163, 174, 182, 184, 189, 201, 202, 205, 235, 237, 244, 246, 269, 272, 282, 287, 295, 312, 321, 326, 358, 371, 385, 399, 412, 438, 508, 553, 560, 582, 594, 621, 635, 658, 688], "ζ = 1/2*": [59, 61, 63, 74, 86, 88, 91, 102, 104, 109, 119, 127, 128, 134, 142, 152, 153, 159, 161, 164, 171, 177, 195, 197, 199, 205, 206, 208, 233, 244, 245, 253, 265, 274, 289, 303, 320, 320, 338, 351, 358, 387, 407, 420, 508, 524, 524, 543, 569, 593, 619, 628, 678, 681], "ζ = 1": [49, 53, 63, 66, 86, 96, 98, 99, 107, 107, 109, 128, 128, 137, 138, 140, 145, 148, 152, 161, 172, 176, 179, 193, 197, 206, 207, 236, 242, 251, 252, 261, 275, 287, 294, 304, 316, 325, 327, 356, 367, 389, 397, 408, 438, 508, 520, 579, 583, 609, 610, 635, 656, 686]}, "(0, 0, ζ)": {"ζ = 0": [0, 0, 0, 76, 92, 100, 104, 104, 111, 115, 123, 124, 130, 138, 138, 145, 151, 152, 163, 165, 171, 174, 186, 189, 201, 202, 210, 237, 241, 246, 264, 269, 272, 282, 292, 307, 309, 312, 321, 336, 385, 386, 392, 399, 438, 525, 530, 560, 594, 602, 623, 634, 640, 688], "ζ = 1/2*": [53, 64, 70, 79, 83, 85, 88, 94, 102, 117, 121, 122, 123, 126, 142, 152, 158, 162, 169, 169, 184, 188, 199, 200, 203, 210, 228, 231, 235, 237, 239, 259, 281, 290, 304, 313, 314, 318, 323, 345, 360, 386, 391, 405, 521, 525, 542, 544, 567, 589, 616, 626, 672, 677], "ζ = 1": [49, 53, 63, 66, 86, 96, 98, 99, 107, 107, 109, 128, 128, 137, 138, 140, 145, 148, 152, 161, 172, 176, 179, 193, 197, 206, 207, 236, 242, 251, 252, 261, 275, 287, 294, 304, 316, 325, 327, 356, 367, 389, 397, 408, 438, 508, 520, 579, 583, 609, 610, 635, 656, 686]}}, "density_of_states": {"bin_width_cm-1": 40, "percent_of_modes": [0, 6, 14, 13, 11, 9, 8, 7, 5, 5, 2, 0, 2, 3, 5, 4, 3, 1]}, "mean_frequency_cm-1": 273, "mean_frequency_by_element_cm-1": {"Sr": 134, "In": 175, "O": 368}, "debye_temperature_of_the_mean_frequency_K": 524, "widest_gap_cm-1": 16, "branch_groups": [{"branches": 44, "range_cm-1": [0, 422], "kinetic_energy_percent": {"O": 47, "Sr": 27, "In": 26}}, {"branches": 10, "range_cm-1": [438, 688], "kinetic_energy_percent": {"O": 95}}], "zero_point_energy_meV_per_atom": 50.8, "vibrational_free_energy_meV_per_atom": {"50 K": 50, "100 K": 48, "200 K": 34, "298 K": 12, "600 K": -95, "1000 K": -295}, "vibrational_entropy_J_per_K_mol_atoms": {"50 K": 2.3, "100 K": 7.7, "200 K": 17.9, "298 K": 25.7, "600 K": 41.5, "1000 K": 53.9}, "isochoric_heat_capacity_J_per_K_mol_atoms": {"50 K": 4.8, "100 K": 11.2, "200 K": 18.0, "298 K": 21.0, "600 K": 23.8, "1000 K": 24.5}, "isochoric_specific_heat_at_298_K_J_per_g_K": 0.39, "mean_on_site_force_constant_N_per_m": {"Sr": 111, "In": 294, "O": 155}, "rms_displacement_along_one_axis_at_298_K_Å": {"Sr": 0.089, "In": 0.075, "O": 0.1}, "rms_displacement_along_one_axis_at_0_K_Å": {"Sr": 0.041, "In": 0.034, "O": 0.062}, "rms_displacement_by_axis_at_298_K_Å": {"Sr": {"a": 0.082, "b": 0.087, "c": 0.098}, "In": {"a": 0.078, "b": 0.072, "c": 0.075}, "O": {"a": 0.098, "b": 0.094, "c": 0.108}}}, "structure": {"cell": {"a": 15.862, "b": 6.066, "c": 5.837}, "sites": [["Sr", "8c", 0.107, 0.025, 0], ["In", "4a", 0, 0, 0.4866], ["In", "4b", 0.25, 0.5634, 0.028], ["O", "4b", 0.25, 0.6178, 0.3858], ["O", "8c", 0.0161, 0.7442, 0.2403], ["O", "8c", 0.1385, 0.0782, 0.4436]], "relaxed_in": "r²SCAN", "starting_structure": "a measured one from the Crystallography Open Database"}, "ground_state": {"method": "r²SCAN", "program": "dft", "energy_above_hull_meV_per_atom": 46, "magnetic_order": "none"}, "notes_on_the_results": {"notes": ["The optical frequencies at Γ are without the shift of the longitudinal modes, which takes none above the highest.", "The zone's boundary is listed only where a wave doubles the cell. The softest mode there has 51% of its kinetic energy on Sr, 36% on In and 14% on O, and moves the atoms mostly along c."]}, "run_times": {"this_property": ["r²SCAN single point (18 atoms, 120 k-points): 39 s on 4 vCPUs (AMD EPYC).", "r²SCAN single point, 130 runs: from 11 s (18 atoms, 120 k-points) to 90 s (36 atoms, 60 k-points) on 16 vCPUs, summing to 69 min.", "r²SCAN DFPT permittivity and Born charges with their ground state (18 atoms, 120 k-points, further k-points of its own for the field's response): 5.2 min on 4 vCPUs (Intel Xeon 6975P-C).", "phonopy, phonon spectrum and thermal properties from given force constants (18 atoms): 7 s on 4 vCPUs (AMD EPYC).", "phonopy, phonon density of states from given force constants (18 atoms): 4 s on 4 vCPUs (AMD EPYC).", "phonopy, phonon dispersion from given force constants (18 atoms): 2 s on 4 vCPUs (AMD EPYC).", "Together these used 19 vCPU-hours."]}}